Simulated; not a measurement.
{"formula": "GaOCl", "space_group": "Pmmn", "property": "one free layer's structure and bands, and the energy to peel it off the crystal", "method": {"name": "r²SCAN+rVV10, with HSE06 for the gap that is marked so", "program": "dft", "known_error": "In our tests its exfoliation energies lay within the wide scatter of measurements for three crystals and 35% under the one measurement for a fourth, the gaps of 11 monolayers were on average a fifth narrower than tunnelling spectra give on a substrate (which itself narrows them), and the ionisation energies of three dichalcogenides were within 0.15 eV of the usual values on a substrate, so that with the narrow gaps their affinities came out 0.4 to 0.6 eV too large, while wide-gap BN's ionisation energy was 1.5 eV too small. Those tests were all without HSE06."}, "notes": ["X lies along the layer's a, and Y along its b.", "The layer's values leave out spin–orbit coupling.", "The shortest contact between the crystal's layers is Cl–Cl.", "The layer was relaxed with about 14 Å of vacuum between its images, keeping its symmetry, and wasn't tested for distortions or unstable vibrations. Its cell is converged to about 0.3% by its stress, with any steps made between relaxations in fixed cells.", "The space group and the ground state are the bulk crystal's, as are the sizes of the errors in the later notes, though their warnings about the method hold for the layer too.", "The remaining notes are on the crystal's structure and ground state.", "The gap in r²SCAN+rVV10 is typically 20 to 30% too narrow, by our tests."], "caution": "Some of these results are doubtful; see the notes after them.", "structure": {"free_layer": {"layer_group_in_its_standard_setting": "pmmn", "cell": {"a": 3.245, "b": 3.725, "gamma": 90.0}, "columns": ["element", "x", "y", "height_Å"], "atoms": [["Ga", 0.75, 0.75, -0.898], ["Ga", 0.25, 0.25, 0.898], ["O", 0.75, 0.25, -0.391], ["O", 0.25, 0.75, 0.391], ["Cl", 0.25, 0.75, -2.582], ["Cl", 0.75, 0.25, 2.582]], "relaxed_in": "r²SCAN+rVV10"}, "bulk_crystal": {"origin_choice": 2, "cell": {"a": 3.245, "b": 3.725, "c": 7.871}, "sites": [["Ga", "2a", 0.25, 0.25, 0.1141], ["O", "2b", 0.25, 0.75, 0.0497], ["Cl", "2b", 0.25, 0.75, 0.6722]], "relaxed_in": "r²SCAN+rVV10", "starting_structure": "a calculated one from the Alexandria database"}}, "values": {"exfoliation_energy_meV_per_Å2": 14.8, "exfoliation_energy_meV_per_atom": 30, "layer_band_gap_eV": 4.79, "layer_gap_is_direct": null, "layer_least_direct_gap_eV": 4.86, "layer_least_direct_gap_at": "Γ", "layer_band_gap_hse06_eV": 5.65, "layer_ionisation_energy_eV": 8.31, "layer_electron_affinity_eV": 3.52, "layer_magnetic_order": "none", "layer_thickness_between_outermost_nuclei_Å": 5.16, "layer_strain_when_freed_percent": 0.0, "layer_spacing_in_the_crystal_Å": 7.87, "shortest_contact_between_layers_Å": 3.67}, "ground_state": {"method": "r²SCAN+rVV10", "program": "dft", "energy_above_hull_meV_per_atom": 4, "magnetic_order": "none"}, "notes_on_the_results": {"notes": ["The layer's gap comes out indirect, with its valence top at a point 0.9 of the way from Γ to X and its conduction bottom at Γ, but by under 0.1 eV, too little for the method to settle.", "In HSE06, by the DFT code, at the same positions and without spin–orbit coupling, the layer's gap is 5.65 eV, direct or nearly so. The crystal's gap in HSE06 is 5.35 eV."]}, "run_times": {"this_property": ["r²SCAN+rVV10 single point, 5 runs (6 atoms): from 8 s to 9 s (both of those: 168 k-points) on 4 vCPUs (Intel Xeon), summing to 42 s.", "r²SCAN+rVV10 relaxation in a fixed cell, 3 runs (6 atoms, 42 k-points, cell with vacuum): from 5 s (3 steps) to 6 s (4 steps) on 4 vCPUs (AMD EPYC), summing to 16 s.", "r²SCAN+rVV10 single point with band energies, 3 runs (6 atoms, 42 k-points, cell with vacuum): from 10 s (bands at 25 k-points) to 17 s (bands at 76 k-points) on 4 vCPUs (Intel Xeon), summing to 39 s.", "HSE06 single point with band energies, 2 runs (6 atoms): 6 s (64 k-points, bands at 2 k-points) and 8 s (30 k-points, bands at 5 k-points, cell with vacuum) on 16 vCPUs (AMD EPYC).", "Together these used 10 vCPU-minutes."]}}